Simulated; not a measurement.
{"formula": "Pb2MnBr6", "space_group": "C2/m", "property": "band gap", "method": {"name": "HSE06, without phonons or spin–orbit coupling, but for the values that name the coupling", "program": "dft", "known_error": "In our tests on 44 magnetic insulators of 3d metals, HSE06 missed the measured gap, mostly an edge of absorption, by 0.7 eV on average, and was usually too wide."}, "notes": ["Whether the gap is direct is judged in the zone of the magnetic cell, which is twice as large as the crystal's primitive cell and folds its bands.", "Excitations within a partly filled d shell can absorb light far below this gap.", "That is with the moments along c, and is only an estimate, since a magnet's band edges may be other states in the two methods.", "The remaining notes are on the crystal's structure and ground state.", "r²SCAN+U+rVV10 can choose the wrong magnetic order, or give one to a crystal that really has none."], "caution": "The crystal's structure or ground state is in some doubt; see the notes after the results.", "structure": {"cell": {"a": 15.149, "b": 4.09, "c": 8.66, "beta": 88.72}, "sites": [["Pb", "4i", 0.3793, 0, 0.6072], ["Mn", "2a", 0, 0, 0], ["Br", "4i", -0.0359, 0, 0.3054], ["Br", "4i", 0.2506, 0, 0.3156], ["Br", "4i", 0.3839, 0, 0.9528]], "relaxed_in": "r²SCAN+U+rVV10 (U = 1.7 eV on Mn)", "starting_structure": "a calculated one from the Alexandria database"}, "values": {"band_gap_eV": 3.69, "gap_type": "indirect", "least_direct_gap_eV": 3.74, "band_gap_with_spin_orbit_eV": 3.14, "sizes_of_the_largest_moments_within_atomic_spheres_μB": {"Mn": 4.57}}, "ground_state": {"method": "r²SCAN+U+rVV10", "program": "dft", "energy_above_hull_meV_per_atom": 23, "band_gap_eV": 3.17, "band_gap_with_spin_orbit_eV": 2.62, "magnetic_order": "antiferromagnetic"}, "notes_on_the_results": {"notes": ["The gap with spin–orbit coupling is HSE06's, less the 0.55 eV that the coupling takes from the gap in r²SCAN+U+rVV10 on this structure.", "The remaining notes are on the crystal's structure and ground state.", "The crystal's relaxation moved far from the starting structure."]}, "run_times": {"this_property": ["HSE06 single point with band energies (18 atoms, 24 k-points, bands at 5 k-points, spin-polarised): 28 s on 32 vCPUs (Intel Xeon)."]}}